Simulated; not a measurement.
{"formula": "RbAu3Se2", "space_group": "P-3m1", "property": "phonon spectrum", "method": {"name": "harmonic phonons by finite displacements in r²SCAN+rVV10", "program": "The DFT code for the forces and phonopy 4.13 for the interpolation, with our own scripts for the force constants and sums", "known_error": "In our tests of r²SCAN on insulators without moments, the highest optical frequency at Γ, without any longitudinal shift, was typically 1.3% from the measured one (91 crystals) and the entropy at 298 K 1.2% (62), with nine in ten within about 6 and 4%, but one soft polar mode was 30% too low."}, "notes": ["The force constants are from frozen waves at 4 distinct wavevectors, on a superlattice that is at least 10 Å across.", "The LO–TO splitting is from Born charges and ε∞ found by perturbation theory with r²SCAN.", "The optical frequencies at Γ are without the shift of the longitudinal modes.", "The sums over the modes are given whether or not the crystal survives to each temperature, and leave out anharmonicity and thermal expansion.", "An instability between the calculated wavevectors could be missed, as could a weak one to a uniform strain.", "The Debye temperature is that of a Debye spectrum with the same mean frequency, and can lie far from the usual one, which rests on the sound waves.", "The dispersion's lines are in the reciprocal axes of the conventional cell, and run from Γ up to the wave that doubles the primitive cell. A point with * is interpolated, which is least sure for the lowest branches, and can make a real mode imaginary. At ζ = 0 the longitudinal modes have their shift for that direction.", "The values leave out spin–orbit coupling.", "The remaining notes are on the crystal's structure and ground state.", "The gap in r²SCAN+rVV10 is typically 20 to 30% too narrow, by our tests.", "With spin–orbit coupling a gap in r²SCAN+rVV10 is usually too narrow, so it needn't be nearer the real one than the gap without."], "structure": {"cell": {"a": 6.076, "c": 5.223}, "sites": [["Rb", "1a", 0, 0, 0], ["Au", "3f", 0.5, 0, 0.5], ["Se", "2d", "1/3", "2/3", 0.1691]], "relaxed_in": "r²SCAN+rVV10", "starting_structure": "a measured one from the Crystallography Open Database"}, "values": {"has_imaginary_modes": false, "highest_frequency_cm-1": 250, "optical_frequencies_at_gamma_cm-1": [41, 42, 47, 47, 59, 59, 74, 74, 75, 160, 160, 199, 199, 215, 245], "highest_longitudinal_frequency_at_gamma_cm-1": 248, "frequencies_at_zone_boundary_cm-1": {"M": [24, 32, 37, 40, 41, 42, 46, 50, 57, 62, 67, 73, 165, 174, 180, 196, 231, 240], "L": [25, 26, 38, 40, 41, 44, 47, 50, 53, 64, 66, 73, 159, 175, 184, 200, 228, 240], "A": [29, 29, 35, 41, 46, 46, 58, 63, 63, 68, 68, 78, 156, 156, 202, 202, 213, 250]}, "dispersion_cm-1": {"(ζ, 0, 0)": {"ζ = 0": [0, 0, 0, 41, 42, 47, 47, 59, 62, 74, 75, 78, 160, 160, 199, 204, 215, 245], "ζ = 1/8*": [7, 10, 15, 41, 42, 47, 47, 59, 61, 72, 74, 76, 161, 162, 199, 200, 219, 244], "ζ = 1/4*": [14, 19, 28, 40, 41, 45, 47, 57, 60, 68, 69, 74, 163, 165, 193, 198, 224, 243], "ζ = 3/8*": [21, 28, 36, 40, 41, 43, 46, 54, 57, 65, 67, 73, 165, 170, 185, 196, 229, 241], "ζ = 1/2": [24, 32, 37, 40, 41, 42, 46, 50, 57, 62, 67, 73, 165, 174, 180, 196, 231, 240]}, "(ζ, ζ, 0)": {"ζ = 0": [0, 0, 0, 41, 42, 47, 47, 59, 62, 74, 75, 78, 160, 160, 199, 204, 215, 245], "ζ = 1/6*": [12, 24, 31, 40, 41, 45, 47, 57, 60, 65, 70, 74, 164, 166, 190, 197, 226, 242], "ζ = 1/4*": [19, 29, 33, 41, 44, 44, 46, 54, 54, 59, 71, 74, 166, 171, 182, 196, 232, 240], "ζ = 1/3*": [23, 28, 28, 44, 44, 44, 47, 52, 55, 55, 74, 74, 167, 176, 176, 196, 236, 236], "ζ = 1/2": [24, 32, 37, 40, 41, 42, 46, 50, 57, 62, 67, 73, 165, 174, 180, 196, 231, 240]}, "(0, 0, ζ)": {"ζ = 0": [0, 0, 0, 41, 47, 47, 54, 59, 59, 74, 74, 77, 160, 160, 199, 199, 215, 248], "ζ = 1/8*": [11, 11, 13, 41, 47, 47, 55, 60, 60, 73, 73, 77, 160, 160, 200, 200, 215, 248], "ζ = 1/4*": [20, 20, 24, 41, 46, 46, 56, 60, 60, 71, 71, 78, 158, 158, 200, 200, 214, 249], "ζ = 3/8*": [27, 27, 32, 41, 46, 46, 58, 62, 62, 69, 69, 78, 157, 157, 201, 201, 213, 250], "ζ = 1/2": [29, 29, 35, 41, 46, 46, 58, 63, 63, 68, 68, 78, 156, 156, 202, 202, 213, 250]}}, "density_of_states": {"bin_width_cm-1": 20, "percent_of_modes": [3, 15, 32, 17, 0, 0, 0, 2, 9, 9, 2, 6, 4]}, "mean_frequency_cm-1": 98, "mean_frequency_by_element_cm-1": {"Rb": 59, "Au": 70, "Se": 159}, "debye_temperature_of_the_mean_frequency_K": 187, "widest_gap_cm-1": 78, "branch_groups": [{"branches": 12, "range_cm-1": [0, 78], "kinetic_energy_percent": {"Au": 64, "Rb": 25, "Se": 12}}, {"branches": 4, "range_cm-1": [156, 204], "kinetic_energy_percent": {"Se": 81, "Au": 19}}, {"branches": 2, "range_cm-1": [213, 250], "kinetic_energy_percent": {"Se": 69, "Au": 31}}], "zero_point_energy_meV_per_atom": 18.2, "vibrational_free_energy_meV_per_atom": {"50 K": 15, "100 K": 4, "200 K": -32, "298 K": -80, "600 K": -270, "1000 K": -583}, "vibrational_entropy_J_per_K_mol_atoms": {"50 K": 14.1, "100 K": 26.5, "200 K": 41.8, "298 K": 51.4, "600 K": 68.6, "1000 K": 81.2}, "isochoric_heat_capacity_J_per_K_mol_atoms": {"50 K": 15.1, "100 K": 20.4, "200 K": 23.5, "298 K": 24.2, "600 K": 24.8, "1000 K": 24.9}, "isochoric_specific_heat_at_298_K_J_per_g_K": 0.174, "mean_on_site_force_constant_N_per_m": {"Rb": 19, "Au": 103, "Se": 139}, "rms_displacement_along_one_axis_at_298_K_Å": {"Rb": 0.197, "Au": 0.169, "Se": 0.16}, "rms_displacement_along_one_axis_at_0_K_Å": {"Rb": 0.061, "Au": 0.045, "Se": 0.047}, "rms_displacement_by_axis_at_298_K_Å": {"Rb": {"c": 0.224, "perpendicular to c": 0.181}, "Au": {"c": 0.165, "perpendicular to c": 0.171}, "Se": {"c": 0.147, "perpendicular to c": 0.166}}}, "ground_state": {"method": "r²SCAN+rVV10", "program": "dft", "energy_above_hull_meV_per_atom": 24, "magnetic_order": "none"}, "notes_on_the_results": {"notes": ["The zone's boundary is listed only where a wave doubles the cell. The softest mode there has 79% of its kinetic energy on Au and 21% on Se, and moves the atoms mostly perpendicular to c. Au moves furthest."]}, "run_times": {"this_property": ["r²SCAN+rVV10 single point (6 atoms, 6×6×6 k-mesh): 13 s on 4 vCPUs (AMD EPYC).", "r²SCAN+rVV10 single point, 24 runs: from 10 s (6 atoms, 6×6×6 k-mesh) to 23 s (12 atoms, 108 k-points) on 16 vCPUs (AMD EPYC), summing to 6.8 min.", "r²SCAN DFPT permittivity and Born charges with their ground state (6 atoms, 5×5×5 k-mesh, 252-point k-mesh for the density and further k-points of its own for the field's response): 32 s on 16 vCPUs (AMD EPYC).", "phonopy, phonon spectrum and thermal properties from given force constants (6 atoms): 2 s on 4 vCPUs (AMD EPYC).", "phonopy, phonon density of states from given force constants (6 atoms): 2 s on 4 vCPUs (AMD EPYC).", "phonopy, phonon dispersion from given force constants (6 atoms): 2 s on 4 vCPUs (AMD EPYC).", "Together these used 2.0 vCPU-hours."]}}